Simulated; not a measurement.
{"material": "amorphous C₇₄H₂₆ at 2.023 g/cm³", "nominal_atomic_percent": {"C": 74.0, "H": 26.0}, "how_its_cells_were_made": "Learned potentials (NEPs) cooled 6 melts of about 123 atoms (starting temperature 4000 K) at 35 to 140 K/ps, at the stated density. Of several coolings of each, the amorphous one of lowest energy was annealed by the learned potential PET-MAD. The amorphous ones were 5 from NEP89. VASP, in r²SCAN+rVV10 without spin, then relaxed each glass's atoms at 0 K. Springs hindered gas molecules from forming while it was hot. The density is an input. So fast a quench leaves far more dangling bonds than a real film has, and the composition may really crystallise or unmix.", "remarks": ["Some of these results are doubtful; see the notes after them."], "cell": "Number 3 of 5. One cell's values scatter about the glass's.", "atoms_in_the_cell": {"C": 91, "H": 32}, "structure": {"method": "A learned potential's quench, last relaxed in r²SCAN+rVV10 by our DFT code.", "cubic_cell_side_angstrom": 9.739, "positions_angstrom": {"C": [[7.12, 5.69, 5.47], [3.96, 1.92, 9.07], [1.44, 5.79, 3.87], [6.32, 6.62, 4.9], [0.73, 0.54, 5.82], [6.08, 5.56, 0.79], [7.78, 0.31, 4.55], [6.92, 4.23, 5.79], [8.99, 0.32, 3.71], [1.38, 6.71, 1.0], [8.34, 2.04, 0.64], [5.46, 4.33, 0.45], [3.98, 6.5, 1.42], [4.04, 4.21, 0.44], [3.8, 7.99, 3.5], [3.79, 8.81, 9.13], [6.7, 8.54, 1.8], [1.59, 9.38, 3.61], [4.89, 6.84, 5.43], [2.62, 6.06, 4.71], [7.06, 7.7, 4.21], [9.61, 2.24, 1.38], [7.84, 6.33, 2.29], [1.94, 5.47, 0.79], [5.24, 6.8, 0.68], [3.0, 9.15, 4.2], [8.77, 1.57, 8.93], [0.55, 0.26, 4.34], [7.04, 1.31, 5.27], [7.63, 3.33, 0.52], [9.02, 5.84, 2.88], [1.19, 1.64, 6.48], [0.07, 9.01, 1.68], [8.67, 7.53, 8.2], [4.97, 1.0, 0.11], [4.95, 1.37, 3.75], [8.14, 7.46, 6.94], [5.72, 8.26, 0.87], [4.1, 3.61, 3.26], [9.56, 8.4, 0.41], [4.9, 9.27, 0.11], [3.7, 7.51, 8.57], [2.67, 9.63, 8.8], [9.47, 6.45, 8.81], [0.11, 5.14, 7.94], [5.08, 4.18, 4.05], [8.82, 9.67, 2.4], [7.55, 8.64, 6.45], [2.29, 2.61, 1.12], [6.18, 4.21, 7.15], [1.99, 7.62, 1.88], [8.43, 3.87, 6.03], [1.57, 4.63, 7.74], [7.42, 5.61, 1.14], [4.06, 0.71, 5.96], [4.03, 2.27, 3.0], [1.44, 1.66, 7.97], [7.47, 0.03, 1.8], [2.42, 5.32, 5.95], [8.23, 6.16, 6.27], [1.63, 2.84, 5.77], [8.77, 8.71, 8.98], [3.31, 7.42, 2.22], [0.54, 1.77, 8.97], [2.75, 1.19, 8.54], [7.18, 7.51, 2.79], [7.24, 1.15, 1.11], [6.06, 2.11, 4.56], [7.37, 8.79, 5.01], [4.88, 6.71, 8.88], [7.01, 1.2, 6.62], [7.64, 0.09, 7.24], [6.28, 3.16, 0.53], [3.98, 0.54, 4.65], [3.7, 6.86, 4.52], [0.36, 7.15, 0.2], [2.7, 7.11, 7.74], [2.94, 1.68, 2.18], [1.25, 8.73, 2.38], [8.19, 4.64, 0.36], [6.06, 3.47, 4.75], [8.96, 5.11, 6.73], [3.4, 3.02, 0.19], [2.43, 5.8, 7.23], [1.8, 4.05, 6.33], [8.33, 0.18, 8.46], [3.3, 5.37, 0.93], [0.19, 6.34, 3.84], [6.01, 1.72, 0.62], [9.02, 5.08, 9.14], [0.95, 2.12, 0.6]], "H": [[1.95, 4.03, 8.56], [5.42, 0.66, 3.06], [3.47, 0.1, 6.63], [9.4, 4.95, 2.37], [1.74, 9.13, 8.61], [2.11, 1.46, 2.86], [5.76, 7.09, 8.34], [8.33, 2.27, 8.24], [4.95, 7.81, 5.95], [1.86, 2.73, 4.71], [2.75, 8.75, 5.18], [1.56, 4.91, 3.24], [3.23, 0.71, 1.76], [4.73, 5.69, 8.58], [6.48, 3.38, 7.78], [9.61, 2.61, 2.4], [1.34, 4.7, 0.36], [9.7, 7.22, 4.43], [5.09, 4.17, 7.02], [5.1, 5.25, 4.07], [8.6, 2.96, 6.6], [1.99, 7.85, 7.39], [4.53, 2.4, 8.27], [4.69, 1.45, 6.41], [8.92, 3.73, 5.06], [4.73, 6.09, 6.21], [6.43, 5.1, 7.71], [2.03, 3.48, 1.71], [6.41, 1.86, 7.22], [3.4, 4.28, 2.81], [4.85, 8.28, 3.44], [0.48, 9.42, 6.44]]}}, "density": {"method": "It's an input.", "g_per_cm3": 2.02}, "pressure": {"method": "The static pressure at that density, in r²SCAN+rVV10 by our DFT code.", "known_error": "It was within 1.5 GPa of VASP's in 19 films. It depends on the quench, and isn't a prediction of a deposited film's stress.", "gpa": 4.4}, "thermal_conductivity": {"method": "Calculated by the harmonic theory of Allen and Feldman, in r²SCAN+rVV10 without spin, by our plane-wave PAW DFT code. That relaxed the cell's atoms again at its volume, to 0.003 eV/Å, and found its force constants by perturbation theory, at 500 eV and the k-point (¼, ¼, ¼). They were interpolated to 4×4×4 wavevectors. The long-ranged forces of the Born charges are left out in this cell, where the filled and empty levels at that k-point, which may be a defect's, lie within 0.5 eV, and the levels there are smeared by 0.05 eV. A mode's diffusivity sums its couplings to the others by the heat flux, and we gave that sum's delta function a Gaussian's standard deviation of 2.6 meV, which is four spacings of the lower half of the modes. The modes have Bose–Einstein statistics, and the structure is frozen at every temperature. Anharmonicity, the long free paths of sound waves, any electrons' heat and a film's interfaces are left out.", "known_error": "It failed its check, and can read far too low. For 17 films of silicon nitride, silicon and carbon at room temperature, it gave a median 0.7 of the measured value, and 0.4 to 1.0 for eight in ten. It told them apart no better than one constant does. Hydrogenated silicon came out at a third of the measured value, and a bulk diamond-like carbon at under a tenth. Three carbon films read 0.8 to 1.5 at room temperature, and 0.4 to 0.9 at 100 K.", "at_300_k_w_per_m_k": 1.45, "along_x_y_and_z_at_300_k_w_per_m_k": [1.55, 1.52, 1.28], "by_temperature_w_per_m_k": {"100 K": 0.423, "150 K": 0.727, "200 K": 1.01, "250 K": 1.25, "300 K": 1.45, "400 K": 1.75, "500 K": 1.95, "600 K": 2.08}}, "notes_on_the_results": {"remarks": ["1 of the 6 melts ended with crystallites or stacked layers, and is left out."]}, "run_times": ["r²SCAN+rVV10 relaxation, perturbation theory and Allen–Feldman sums in our DFT code (123 atoms): 495 s on 16 vCPUs (AMD EPYC)."]}